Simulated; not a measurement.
{"formula": "La3Pd4Cu4", "space_group": "Immm", "property": "relaxed structure and formation energy", "method": {"name": "r²SCAN", "program": "dft", "known_error": "On alloys and other crystals with few anions or none in our tests, it missed measured formation enthalpies by 0.05 eV per atom and volumes by 1.5% on average. Its competing phases and elements may have used any of our builds. Put on one zero, their energies agreed within 0.13 meV per atom in nine of ten, but about one magnetic run in fifty ended in another state."}, "notes": ["A learned potential took the relaxation's first steps, and DFT finished it. No distortion of lower symmetry was looked for, except any that an order of spins or orbitals brings, so the crystal may be unstable against one.", "The hull is built from a list of measured and predicted phases of these elements, in the same method. Most of those were relaxed by a learned potential and then loosely by DFT, which in a few left the potential's cell as it was.", "In our tests the cohesive energies of 22 transition metals missed by 0.4 eV per atom on average, and a compound carries its elements' errors in proportion.", "The states at the Fermi level are averaged over about 0.1 eV.", "A label such as La1 counts that element's sites, in the structure's order.", "The formation energy is relative to double hcp La, fcc Pd (ferromagnetic in r²SCAN, unlike the real metal; the moments lower that metal by about 10 meV per Pd atom) and fcc Cu.", "Our list of phases has no other structure of this formula, so none was compared."], "structure": {"cell": {"a": 4.22, "b": 7.03, "c": 14.53}, "sites": [["La", "2a", 0, 0, 0], ["La", "4j", 0.5, 0, 0.357], ["Pd", "8l", 0, 0.3027, 0.3354], ["Cu", "4h", 0, 0.1723, 0.5], ["Cu", "4i", 0, 0, 0.2105]], "relaxed_in": "r²SCAN", "before_relaxation": {"source": "a calculated one from the Alexandria database", "space_group": "Immm", "cell": {"a": 4.243, "b": 7.103, "c": 14.617}, "sites": [["La", "2a", 0, 0, 0], ["La", "4j", 0.5, 0, 0.3575], ["Pd", "8l", 0, 0.302, 0.3346], ["Cu", "4h", 0, 0.1735, 0.5], ["Cu", "4i", 0, 0, 0.2111]]}}, "values": {"formation_energy_eV_per_atom": -0.477, "energy_above_hull_meV_per_atom": 93, "cohesive_energy_eV_per_atom": 4.46, "band_gap_eV": 0.0, "states_at_fermi_level_per_eV_per_atom": 0.43, "unenhanced_sommerfeld_coefficient_mJ_per_K2_per_mol_of_atoms": 1.01, "density_g_per_cm3": 8.45, "volume_Å3_per_atom": 19.59, "magnetic_order": "none", "dimensions_of_bonding": 3, "is_polar": false, "nearest_neighbours_Å": {"Cu–Cu": 2.42, "Pd–Cu": 2.56, "La–Cu": 3.0}, "neighbours": {"La1": "6 Cu (2 at 3.06 and 4 at 3.12 Å) and 8 Pd at 3.48 Å", "La2": "6 Cu (2 at 3.00 and 4 at 3.20 Å) and 6 Pd (4 at 3.01 and 2 at 3.12 Å)", "Pd": "4 Cu (1 at 2.56, 2 at 2.61 and 1 at 2.80 Å), 1 Pd at 2.77 Å and 5 La (2 at 3.01, 1 at 3.12 and 2 at 3.48 Å) [2 more Pd at 3.34 Å]", "Cu1": "1 Cu at 2.42 Å, 2 Pd at 2.56 Å and 6 La (2 at 3.12 and 4 at 3.20 Å)", "Cu2": "6 Pd (4 at 2.61 and 2 at 2.80 Å) and 3 La (2 at 3.00 and 1 at 3.06 Å)"}, "lowest_mixture_of_other_formulas": [{"formula": "LaPdCu4", "space_group": "Cmmm", "share_of_atoms": 0.545, "formation_energy_eV_per_atom": -0.319, "structure_is_from": "our own calculations"}, {"formula": "La3Pd5", "space_group": "Fdd2", "share_of_atoms": 0.364, "formation_energy_eV_per_atom": -0.879, "structure_is_by_analogy": true}, {"formula": "LaPd", "space_group": "Cmcm", "share_of_atoms": 0.091, "formation_energy_eV_per_atom": -0.844, "structure_is_from": "the Materials Project"}], "energy_above_that_mixture_meV_per_atom": 93}, "notes_on_the_results": {"notes": ["No lower state came from starting with parallel or opposed spins."]}, "run_times": {"relaxation_and_ground_state": ["The learned potential PET-MAD, first guess at the structure, which DFT may not use (11 atoms): 9 s on 4 vCPUs (AMD EPYC).", "r²SCAN single point, 9 runs (11 atoms): from 21 s (160 k-points, light settings) to 56 s (160 k-points, spin-polarised, light settings) on 4 vCPUs (Intel Xeon), summing to 5.7 min.", "r²SCAN single point, 3 runs (22 atoms, spin-polarised, light settings): from 15 s (80 k-points) to 52 s (120 k-points) on 16 vCPUs, summing to 2.0 min.", "r²SCAN relaxation (11 atoms, 192 k-points, 5 steps): 15 s on 16 vCPUs (Intel Xeon).", "r²SCAN single point with band energies (11 atoms, 240 k-points, bands at 171 k-points): 12 s on 16 vCPUs (Intel Xeon).", "Together these used 62 vCPU-minutes."]}}